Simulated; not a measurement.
{"material": "Fm-3m HfN(100) on P4/mbm V₃B₂(100)", "family": "joints between two conductors", "design": {"substrate": "V3B2", "film": "HfN", "fit": 1}, "method": "One abrupt interface between two stoichiometric slabs in vacuum, at 0 K, with the film strained to the substrate. Indices are on the axes of each space group's standard setting. Each crystal was relaxed beforehand in r²SCAN+rVV10 in VASP. The learned potential PET-MAD ranked its faces and endings, and with D3 chose the arrangement, and but for magnetic metals and some other magnets set the film's thinning and inner displacements and each slab's far face, which DFT holds as they are. r²SCAN+rVV10 in our DFT code (PAW, 480 eV, dipole correction) relaxed up to 6 Å on each side of the interface, and the same atoms of each slab alone, for up to three pairs of endings. The values are those of the pair with the highest work of separation less the cost of its two cuts, which is the potential's less what the bare slabs gain in DFT.", "check_against_measurements": {"summary": "The works were compared with published values for 30 pairs. The 6 pairs of solid elements, whose values rest on estimated surface energies, were 0.27 J/m² off (root mean square), but the 24 of a metal on a carbide, nitride or boride, mostly measured as liquid drops and then raised by 28% (the median by which the solid metals' calculated surface energies exceed their liquids' measured surface tensions), were 1.3 J/m² too high on average, and their differences hardly beat predicting none (1.15 against 1.26 J/m²). The work functions of 41 faces, nearly all of elements, were 0.31 eV off, and 0.11 eV too low on average. Works between other compounds, and the distance, are unchecked. About a fifth of the library was added after this comparison: most of its magnets, ordered alloys and semimetals, every crystal of over 24 atoms, and those with Pr, Nd or a noble gas.", "properties": {"work of separation": {"bar": "missed, with an error in a change of 1.18 J/m², against a bar of 0.45 and 1.44 for predicting no change", "least_change_taken_as_resolved": "1.45 J/m²"}, "contact potential": {"bar": "missed, with an error in a change of 0.41 eV, against a bar of 0.30 and 0.82 for predicting no change", "least_change_taken_as_resolved": "0.45 eV"}}}, "warnings": ["Nothing tests how far the two crystals would react in time, or whether this interface could be grown. Other faces, endings or oxygen contents can give very different values."], "caution": "Some of these results are doubtful; see the notes after them.", "substrate": {"formula": "V3B2", "space_group": "P4/mbm", "lattice_lengths_A": [5.698, 5.698, 3.003], "face": "(100)", "cells_in_the_ending": 1, "outer_planes_before_relaxing": "V, B at 0.6 Å, V at 1.0 Å, V at 1.8 Å", "on_the_relaxed_bare_face": "each element's outermost atom lies at a depth of 0.0 Å for V and 0.7 Å for B", "bare_work_function_eV": 3.61}, "film": {"formula": "HfN", "space_group": "Fm-3m", "lattice_lengths_A": [4.514, 4.514, 4.514], "face": "(100)", "cells_in_the_ending": 1, "outer_planes_before_relaxing": "HfN, HfN at 2.3 Å", "on_the_relaxed_bare_face": "each element's outermost atom lies at a depth of 0.0 Å for N and 0.2 Å for Hf", "note": "The lattice lengths are the unstrained crystal's, and the bare levels the strained film's.", "bare_work_function_eV": 2.22}, "fit": "10 cells of HfN(100) on 6 of V₃B₂(100), with [001] along [001], in 102.7 Å² and 240 atoms; the film is strained by +3.8% and −2.9% in the plane and +0.0% along its normal", "values": {"work_of_separation_J_per_m2": 3.61, "shortest_distance_across_A": 1.98, "contact_potential_eV": -1.39}, "standard_errors": {}, "definitions": {"work_of_separation_J_per_m2": "The energy to part the interface into two relaxed slabs, with the film still strained.", "shortest_distance_across_A": "The shortest distance between an atom of the substrate and one of the film.", "contact_potential_eV": "The film's work function less the substrate's, on the bare faces that join."}, "search": ["the learned potential PET-MAD, with D3's dispersion, relaxed 30 placings of 3 pairs of endings, and has a work of separation of 3.61 J/m² for this one", "V₃B₂ ends, before relaxing and in one cell of its face, in V, B at 0.6 Å, V at 1.0 Å, V at 1.8 Å", "HfN ends, before relaxing and in one cell of its face, in HfN, HfN at 2.3 Å"], "other_endings": ["in the same DFT with V₃B₂ ending in V, B at 0.4 Å, V at 1.0 Å, B at 1.6 Å, which ranks 0.45 J/m² behind: contact potential −1.98 eV and work of separation 3.25 J/m², with a bare work function of 4.20 eV for V₃B₂ and N–V nearest across (its joined cell's furthest atom, of V, moved 1.73 Å; less sure, for a rearranged joined cell)", "in the same DFT with V₃B₂ ending in B, V at 0.4 Å, V at 1.2 Å, B at 1.6 Å, which ranks 1.00 J/m² behind: contact potential −2.46 eV and work of separation 2.63 J/m², with a bare work function of 4.68 eV for V₃B₂ and N–B nearest across (its joined cell's furthest atom, of V, moved 0.59 Å)"], "bonding": "shortest distance across 1.98 Å (N–V, the film's atom first); contacts within 1.17 times their covalent radii and 0.7 Å of both atoms' shortest: N–V 6.8 per nm² at 1.98–2.31 Å, Hf–B 7.8 per nm² at 2.44–3.01 Å, Hf–V 7.8 per nm² at 2.65–3.34 Å", "structure": {"cell_A": [[-9.008, 0.0, 0.0], [-3.003, -11.396, 0.0], [0.0, 0.0, 38.4]], "symbols": "B V V B V B V V B V B V V B V B V V B V B V V B V B V V B V B V V B V B V V B V B V V B V B V V B V B V V B V B V V B V B V V B V B V V B V B V V B V B V V B V B V V B V B V V B V B V V B V B V V B V B V V B V B V V B V B V V B V B V V B V Hf N Hf N Hf N Hf N Hf N Hf N Hf N Hf N Hf N Hf N Hf N Hf N Hf N Hf N Hf N Hf N Hf N Hf N Hf N Hf N Hf N Hf N Hf N Hf N Hf N Hf N Hf N Hf N Hf N Hf N Hf N Hf N Hf N Hf N Hf N Hf N Hf N Hf N Hf N Hf N Hf N Hf N Hf N Hf N Hf N Hf N Hf N Hf N Hf N Hf N Hf N Hf N Hf N Hf N Hf N Hf N Hf N Hf N Hf N Hf N", "substrate_atoms": 120, "positions_from_the_learned_potential_A": [[-9.01, -3.43, 7.32], [-7.51, -1.95, 7.54], [-7.51, -4.72, 8.24], [-9.01, -0.68, 8.66], [-9.01, -2.85, 9.35], [-9.01, -5.06, 9.89], [-7.51, -1.0, 10.34], [-7.51, -3.87, 11.13], [-9.01, -2.21, 11.52], [-9.01, -5.69, 12.14], [-8.99, -3.47, 12.81], [-7.5, -1.83, 13.18], [-7.5, -4.71, 14.01], [-9.04, -0.61, 14.28], [-8.93, -2.91, 15.11], [-8.96, -5.17, 15.66], [-7.58, -0.86, 15.8], [-7.39, -4.53, 17.38], [-7.65, -2.44, 17.14], [-9.91, -6.68, 17.89], [-6.01, -3.43, 7.32], [-4.5, -1.95, 7.54], [-4.51, -4.72, 8.24], [-6.0, -0.68, 8.66], [-6.0, -2.85, 9.35], [-6.01, -5.06, 9.89], [-4.5, -1.0, 10.34], [-4.5, -3.87, 11.13], [-6.0, -2.21, 11.52], [-6.0, -5.69, 12.14], [-6.02, -3.47, 12.8], [-4.51, -1.84, 13.17], [-4.53, -4.68, 13.94], [-5.97, -0.66, 14.37], [-6.08, -2.91, 15.09], [-5.99, -5.15, 15.66], [-4.5, -1.07, 16.14], [-4.48, -3.91, 16.73], [-6.02, -2.29, 17.23], [-5.09, -6.7, 17.87], [-9.01, -9.12, 7.32], [-7.51, -7.64, 7.54], [-7.51, -10.41, 8.24], [-9.01, -6.38, 8.66], [-9.01, -8.55, 9.35], [-9.01, -10.76, 9.89], [-7.51, -6.7, 10.34], [-7.51, -9.57, 11.13], [-9.01, -7.91, 11.52], [-9.01, -11.39, 12.14], [-8.99, -9.18, 12.79], [-7.5, -7.55, 13.17], [-7.51, -10.39, 14.02], [-8.94, -6.37, 14.36], [-8.99, -8.59, 15.03], [-9.01, -10.78, 15.66], [-7.49, -6.8, 16.1], [-7.54, -9.87, 17.11], [-8.8, -8.21, 17.25], [-6.68, -0.22, 17.77], [-3.0, -3.43, 7.32], [-1.5, -1.95, 7.54], [-1.5, -4.72, 8.24], [-3.0, -0.68, 8.66], [-3.0, -2.85, 9.35], [-3.0, -5.06, 9.89], [-1.5, -1.0, 10.34], [-1.5, -3.87, 11.13], [-3.0, -2.21, 11.52], [-3.0, -5.69, 12.14], [-3.0, -3.48, 12.77], [-1.51, -1.84, 13.15], [-1.46, -4.67, 13.94], [-3.04, -0.64, 14.36], [-3.01, -2.86, 14.98], [-2.99, -5.06, 15.53], [-1.5, -0.99, 15.83], [-1.44, -4.0, 16.72], [-2.79, -2.28, 17.15], [-2.97, -5.34, 17.85], [-6.01, -9.12, 7.32], [-4.5, -7.64, 7.54], [-4.51, -10.41, 8.24], [-6.0, -6.38, 8.66], [-6.0, -8.55, 9.35], [-6.01, -10.76, 9.89], [-4.5, -6.7, 10.34], [-4.5, -9.57, 11.13], [-6.0, -7.91, 11.52], [-6.0, -11.39, 12.14], [-6.02, -9.18, 12.79], [-4.51, -7.54, 13.13], [-4.54, -10.36, 13.94], [-6.05, -6.37, 14.36], [-6.02, -8.58, 15.06], [-6.01, -10.78, 15.67], [-4.41, -6.69, 15.74], [-4.47, -9.54, 16.8], [-6.26, -8.24, 17.3], [-2.58, -0.19, 17.83], [-3.0, -9.12, 7.32], [-10.51, -7.64, 7.54], [-10.51, -10.41, 8.24], [-3.0, -6.38, 8.66], [-3.0, -8.55, 9.35], [-3.0, -10.76, 9.89], [-10.51, -6.7, 10.34], [-10.51, -9.57, 11.13], [-3.0, -7.91, 11.52], [-3.0, -11.39, 12.14], [-3.01, -9.17, 12.76], [-10.49, -7.54, 13.13], [-10.5, -10.36, 13.94], [-2.99, -6.3, 14.23], [-3.01, -8.55, 14.98], [-3.04, -10.71, 15.51], [-10.57, -6.71, 15.74], [-10.56, -9.5, 16.75], [-3.0, -7.61, 17.23], [-9.54, -2.12, 17.84], [-2.54, -0.15, 30.89], [-4.79, -0.15, 31.08], [-4.79, -0.15, 28.74], [-2.54, -0.15, 28.76], [-2.54, -0.15, 26.49], [-4.8, -0.15, 26.49], [-4.79, -0.15, 24.25], [-2.54, -0.15, 24.24], [-2.54, -0.15, 21.96], [-4.79, -0.14, 21.95], [-4.77, -0.2, 19.67], [-2.54, -0.16, 19.82], [-5.24, -6.99, 30.89], [-7.5, -6.99, 31.08], [-7.5, -6.99, 28.74], [-5.24, -6.99, 28.76], [-5.25, -6.99, 26.49], [-7.5, -6.99, 26.49], [-7.5, -6.99, 24.25], [-5.25, -6.99, 24.24], [-5.3, -7.01, 21.99], [-7.51, -6.99, 21.91], [-7.52, -7.05, 19.32], [-5.27, -6.98, 19.83], [-3.14, -9.27, 30.89], [-5.39, -9.27, 31.08], [-5.39, -9.27, 28.74], [-3.14, -9.27, 28.76], [-3.14, -9.27, 26.49], [-5.4, -9.27, 26.49], [-5.4, -9.27, 24.26], [-3.14, -9.27, 24.27], [-3.14, -9.29, 22.03], [-5.4, -9.28, 21.93], [-5.45, -9.24, 19.54], [-3.13, -9.29, 19.91], [-7.04, -0.15, 30.89], [-0.29, -0.15, 31.08], [-0.29, -0.15, 28.74], [-7.05, -0.15, 28.76], [-7.05, -0.15, 26.49], [-0.29, -0.15, 26.49], [-0.29, -0.15, 24.25], [-7.05, -0.15, 24.23], [-7.04, -0.15, 21.97], [-0.28, -0.15, 21.93], [-0.26, -0.02, 19.6], [-7.02, -0.15, 19.79], [-2.84, -4.71, 30.89], [-5.09, -4.71, 31.08], [-5.09, -4.71, 28.74], [-2.84, -4.71, 28.76], [-2.84, -4.71, 26.49], [-5.1, -4.71, 26.49], [-5.11, -4.71, 24.25], [-2.84, -4.71, 24.24], [-2.84, -4.71, 22.0], [-5.11, -4.72, 21.96], [-5.13, -4.65, 19.71], [-2.87, -4.76, 19.81], [-9.75, -6.99, 30.89], [-2.99, -6.99, 31.08], [-2.99, -6.99, 28.74], [-9.75, -6.99, 28.76], [-9.75, -6.99, 26.49], [-2.99, -6.99, 26.49], [-3.0, -6.99, 24.26], [-9.75, -6.99, 24.24], [-9.73, -6.99, 21.98], [-3.01, -7.0, 22.0], [-3.03, -7.15, 19.78], [-9.76, -6.98, 19.83], [-7.64, -9.27, 30.89], [-9.9, -9.27, 31.08], [-9.9, -9.27, 28.74], [-7.65, -9.27, 28.76], [-7.65, -9.27, 26.49], [-9.9, -9.27, 26.49], [-9.89, -9.27, 24.26], [-7.65, -9.27, 24.23], [-7.65, -9.25, 21.98], [-9.89, -9.27, 21.93], [-9.82, -9.26, 19.5], [-7.64, -9.28, 19.78], [-9.45, -2.43, 30.89], [-2.69, -2.43, 31.08], [-2.69, -2.43, 28.74], [-9.45, -2.43, 28.76], [-9.45, -2.43, 26.49], [-2.69, -2.43, 26.49], [-2.69, -2.43, 24.25], [-9.45, -2.43, 24.22], [-9.44, -2.42, 21.94], [-2.69, -2.44, 21.94], [-2.76, -2.51, 19.59], [-9.45, -2.37, 19.79], [-7.34, -4.71, 30.89], [-9.6, -4.71, 31.08], [-9.6, -4.71, 28.74], [-7.35, -4.71, 28.76], [-7.35, -4.71, 26.49], [-9.6, -4.71, 26.49], [-9.6, -4.71, 24.24], [-7.35, -4.71, 24.21], [-7.36, -4.72, 21.94], [-9.6, -4.7, 21.94], [-9.58, -4.64, 19.67], [-7.36, -4.67, 19.66], [-4.94, -2.43, 30.89], [-7.19, -2.43, 31.08], [-7.2, -2.43, 28.74], [-4.94, -2.43, 28.76], [-4.95, -2.43, 26.49], [-7.2, -2.43, 26.49], [-7.2, -2.43, 24.25], [-4.94, -2.43, 24.28], [-4.95, -2.44, 22.05], [-7.2, -2.43, 21.94], [-7.14, -2.42, 19.56], [-4.92, -2.44, 19.93]], "relaxed_positions_A": [[-9.01, -3.43, 7.32], [-7.51, -1.95, 7.54], [-7.51, -4.72, 8.24], [-9.01, -0.68, 8.66], [-9.01, -2.85, 9.35], [-9.01, -5.06, 9.89], [-7.51, -1.0, 10.34], [-7.51, -3.87, 11.13], [-9.01, -2.21, 11.52], [-9.01, -5.69, 12.14], [-8.99, -3.47, 12.81], [-7.5, -1.83, 13.18], [-7.5, -4.7, 14.01], [-9.03, -0.62, 14.3], [-8.94, -2.88, 15.12], [-8.95, -5.14, 15.7], [-7.56, -0.84, 15.85], [-7.39, -4.51, 17.46], [-7.65, -2.45, 17.15], [-9.84, -6.51, 17.94], [-6.01, -3.43, 7.32], [-4.5, -1.95, 7.54], [-4.51, -4.72, 8.24], [-6.0, -0.68, 8.66], [-6.0, -2.85, 9.35], [-6.01, -5.06, 9.89], [-4.5, -1.0, 10.34], [-4.5, -3.87, 11.13], [-6.0, -2.21, 11.52], [-6.0, -5.69, 12.14], [-6.02, -3.47, 12.81], [-4.51, -1.85, 13.17], [-4.53, -4.68, 13.96], [-5.98, -0.65, 14.38], [-6.08, -2.9, 15.1], [-6.0, -5.14, 15.7], [-4.5, -1.03, 16.13], [-4.51, -3.87, 16.73], [-6.01, -2.19, 17.23], [-5.11, -6.52, 17.95], [-9.01, -9.12, 7.32], [-7.51, -7.64, 7.54], [-7.51, -10.41, 8.24], [-9.01, -6.38, 8.66], [-9.01, -8.55, 9.35], [-9.01, -10.76, 9.89], [-7.51, -6.7, 10.34], [-7.51, -9.57, 11.13], [-9.01, -7.91, 11.52], [-9.01, -11.39, 12.14], [-8.99, -9.18, 12.78], [-7.5, -7.54, 13.16], [-7.51, -10.4, 13.99], [-8.95, -6.35, 14.37], [-8.97, -8.59, 14.98], [-8.99, -10.76, 15.64], [-7.49, -6.8, 16.13], [-7.52, -9.76, 16.96], [-8.93, -8.11, 17.13], [-6.59, -0.11, 17.79], [-3.0, -3.43, 7.32], [-1.5, -1.95, 7.54], [-1.5, -4.72, 8.24], [-3.0, -0.68, 8.66], [-3.0, -2.85, 9.35], [-3.0, -5.06, 9.89], [-1.5, -1.0, 10.34], [-1.5, -3.87, 11.13], [-3.0, -2.21, 11.52], [-3.0, -5.69, 12.14], [-3.0, -3.49, 12.78], [-1.51, -1.84, 13.16], [-1.47, -4.67, 13.96], [-3.03, -0.64, 14.36], [-3.02, -2.85, 14.97], [-3.0, -5.07, 15.56], [-1.52, -0.96, 15.85], [-1.43, -3.95, 16.73], [-2.81, -2.25, 17.16], [-2.96, -5.2, 17.91], [-6.01, -9.12, 7.32], [-4.5, -7.64, 7.54], [-4.51, -10.41, 8.24], [-6.0, -6.38, 8.66], [-6.0, -8.55, 9.35], [-6.01, -10.76, 9.89], [-4.5, -6.7, 10.34], [-4.5, -9.57, 11.13], [-6.0, -7.91, 11.52], [-6.0, -11.39, 12.14], [-6.02, -9.18, 12.78], [-4.51, -7.53, 13.15], [-4.53, -10.36, 13.93], [-6.04, -6.36, 14.38], [-6.02, -8.59, 15.01], [-6.01, -10.76, 15.66], [-4.44, -6.71, 15.82], [-4.48, -9.57, 16.78], [-6.08, -8.14, 17.19], [-2.63, -0.1, 17.84], [-3.0, -9.12, 7.32], [-10.51, -7.64, 7.54], [-10.51, -10.41, 8.24], [-3.0, -6.38, 8.66], [-3.0, -8.55, 9.35], [-3.0, -10.76, 9.89], [-10.51, -6.7, 10.34], [-10.51, -9.57, 11.13], [-3.0, -7.91, 11.52], [-3.0, -11.39, 12.14], [-3.01, -9.17, 12.77], [-10.5, -7.53, 13.14], [-10.5, -10.37, 13.93], [-3.0, -6.3, 14.26], [-3.01, -8.53, 15.0], [-3.03, -10.71, 15.52], [-10.54, -6.71, 15.81], [-10.53, -9.51, 16.71], [-2.97, -7.56, 17.31], [-9.54, -2.02, 17.86], [-2.53, -0.02, 30.96], [-4.78, -0.02, 31.15], [-4.78, -0.02, 28.81], [-2.53, -0.02, 28.83], [-2.53, -0.02, 26.56], [-4.78, -0.02, 26.56], [-4.79, -0.01, 24.3], [-2.53, -0.02, 24.31], [-2.52, -0.01, 22.01], [-4.78, -0.01, 22.01], [-4.76, -0.03, 19.74], [-2.54, -0.02, 19.87], [-5.23, -6.86, 30.96], [-7.48, -6.86, 31.15], [-7.48, -6.86, 28.81], [-5.23, -6.86, 28.83], [-5.23, -6.86, 26.56], [-7.49, -6.86, 26.56], [-7.49, -6.86, 24.32], [-5.24, -6.86, 24.32], [-5.26, -6.89, 22.04], [-7.49, -6.84, 21.97], [-7.5, -6.87, 19.47], [-5.26, -6.86, 19.9], [-3.13, -9.14, 30.96], [-5.38, -9.14, 31.15], [-5.38, -9.14, 28.81], [-3.13, -9.14, 28.83], [-3.13, -9.14, 26.56], [-5.38, -9.14, 26.56], [-5.4, -9.14, 24.32], [-3.13, -9.14, 24.35], [-3.14, -9.15, 22.1], [-5.39, -9.15, 22.0], [-5.42, -9.12, 19.55], [-3.12, -9.17, 19.97], [-7.03, -0.02, 30.96], [-0.28, -0.02, 31.15], [-0.28, -0.02, 28.81], [-7.03, -0.02, 28.83], [-7.04, -0.02, 26.56], [-0.28, -0.02, 26.56], [-0.27, -0.02, 24.31], [-7.04, -0.02, 24.3], [-7.03, -0.01, 22.01], [-0.27, -0.02, 21.99], [-0.26, 0.08, 19.66], [-7.0, -0.02, 19.84], [-2.83, -4.58, 30.96], [-5.08, -4.58, 31.15], [-5.08, -4.58, 28.81], [-2.83, -4.58, 28.83], [-2.83, -4.58, 26.56], [-5.08, -4.58, 26.56], [-5.09, -4.57, 24.3], [-2.83, -4.58, 24.32], [-2.83, -4.58, 22.04], [-5.09, -4.58, 22.02], [-5.11, -4.5, 19.77], [-2.85, -4.62, 19.88], [-9.73, -6.86, 30.96], [-2.98, -6.86, 31.15], [-2.98, -6.86, 28.81], [-9.74, -6.86, 28.83], [-9.74, -6.86, 26.56], [-2.98, -6.86, 26.56], [-2.98, -6.87, 24.31], [-9.74, -6.85, 24.31], [-9.72, -6.87, 22.03], [-2.99, -6.86, 22.06], [-3.0, -7.02, 19.83], [-9.73, -6.86, 19.89], [-7.63, -9.14, 30.96], [-9.89, -9.14, 31.15], [-9.89, -9.14, 28.81], [-7.63, -9.14, 28.83], [-7.64, -9.14, 26.56], [-9.89, -9.14, 26.56], [-9.88, -9.14, 24.32], [-7.64, -9.13, 24.32], [-7.63, -9.12, 22.05], [-9.88, -9.15, 21.99], [-9.82, -9.13, 19.5], [-7.63, -9.1, 19.87], [-9.43, -2.3, 30.96], [-2.68, -2.3, 31.15], [-2.68, -2.3, 28.81], [-9.44, -2.3, 28.83], [-9.44, -2.3, 26.56], [-2.68, -2.3, 26.56], [-2.68, -2.3, 24.32], [-9.44, -2.3, 24.3], [-9.43, -2.28, 22.0], [-2.68, -2.3, 22.02], [-2.75, -2.36, 19.59], [-9.44, -2.24, 19.86], [-7.33, -4.58, 30.96], [-9.59, -4.58, 31.15], [-9.59, -4.58, 28.81], [-7.33, -4.58, 28.83], [-7.34, -4.58, 26.56], [-9.59, -4.58, 26.56], [-9.58, -4.57, 24.3], [-7.34, -4.58, 24.29], [-7.34, -4.57, 22.01], [-9.59, -4.57, 22.01], [-9.57, -4.49, 19.71], [-7.34, -4.53, 19.77], [-4.93, -2.3, 30.96], [-7.18, -2.3, 31.15], [-7.18, -2.3, 28.81], [-4.93, -2.3, 28.83], [-4.93, -2.3, 26.56], [-7.19, -2.3, 26.56], [-7.18, -2.3, 24.31], [-4.93, -2.29, 24.34], [-4.94, -2.29, 22.1], [-7.19, -2.29, 21.99], [-7.14, -2.28, 19.56], [-4.92, -2.3, 19.97]], "largest_force_eV_per_A": 0.054}, "notes_on_the_results": {"warnings": ["The joined cell has rearranged, moving an atom of V in V₃B₂ by 2.1 Å, and another search could end elsewhere."]}, "run_times": ["structure search with the learned potential PET-MAD and D3 (240 atoms): 629 s on 16 vCPUs (AMD EPYC).", "r²SCAN+rVV10 relaxation of a slab in our DFT code, 7 runs (120 to 240 atoms): 51 to 2,854 s each on 16 vCPUs (AMD EPYC).", "r²SCAN+rVV10 single point of a slab in our DFT code, 3 runs (240 atoms): 392 to 692 s each on 60 vCPUs (AMD EPYC, Intel Xeon).", "r²SCAN+rVV10 single point of a slab in our DFT code, 4 runs (120 atoms): 48 to 281 s each on 16 vCPUs (AMD EPYC, Intel Xeon)."]}